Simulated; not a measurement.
{"formula": "Pd14InAl", "space_group": "P4/mmm", "property": "relaxed structure and formation energy", "method": {"name": "r²SCAN", "program": "dft", "known_error": "On alloys and other crystals with few anions or none in our tests, it missed measured formation enthalpies by 0.05 eV per atom and volumes by 1.5% on average. Its competing phases and elements may have used any of our builds. Put on one zero, their energies agreed within 0.13 meV per atom in nine of ten, but about one magnetic run in fifty ended in another state."}, "notes": ["A learned potential took the relaxation's first steps, and DFT finished it. No distortion of lower symmetry was looked for, except any that an order of spins or orbitals brings, so the crystal may be unstable against one.", "The hull is built from a list of measured and predicted phases of these elements, in the same method. Most of those were relaxed by a learned potential and then loosely by DFT, which in a few left the potential's cell as it was.", "In our tests the cohesive energies of 22 transition metals missed by 0.4 eV per atom on average, and a compound carries its elements' errors in proportion.", "The states at the Fermi level are averaged over about 0.1 eV.", "A label such as Pd1 counts that element's sites, in the structure's order.", "The formation energy is relative to fcc Pd (ferromagnetic in r²SCAN, unlike the real metal; the moments lower that metal by about 10 meV per Pd atom), tetragonal In and fcc Al.", "Our list of phases has no other structure of this formula, so none was compared."], "values": {"formation_energy_eV_per_atom": -0.285, "energy_above_hull_meV_per_atom": 18, "cohesive_energy_eV_per_atom": 4.25, "band_gap_eV": 0.0, "states_at_fermi_level_per_eV_per_atom": 1.02, "unenhanced_sommerfeld_coefficient_mJ_per_K2_per_mol_of_atoms": 2.4, "density_g_per_cm3": 11.24, "volume_Å3_per_atom": 15.07, "magnetic_order": "none", "dimensions_of_bonding": 3, "is_polar": false, "nearest_neighbours_Å": {"Pd–Al": 2.72, "Pd–Pd": 2.75, "Pd–In": 2.77}, "neighbours": {"Pd1 and Pd4": "12 Pd at 2.78 to 2.80 Å [cuboctahedron]", "Pd2": "12 Pd (8 at 2.76 and 4 at 2.79 Å) [cuboctahedron]", "Pd3": "8 Pd at 2.75 Å, 2 In at 2.79 Å and 2 Al at 2.79 Å [cuboctahedron]", "Pd5": "1 Al at 2.72 Å, 10 Pd at 2.75 to 2.83 Å and 1 In at 2.77 Å [cuboctahedron]", "In": "12 Pd (8 at 2.77 and 4 at 2.79 Å) [cuboctahedron]", "Al": "12 Pd (8 at 2.72 and 4 at 2.79 Å) [cuboctahedron]"}, "shortest_distances_of_other_pairs_Å": {"In–Al": 3.95}, "lowest_mixture_of_other_formulas": [{"formula": "Pd8In", "space_group": "I4/mmm", "share_of_atoms": 0.562, "formation_energy_eV_per_atom": -0.231, "structure_is_from": "Alexandria"}, {"formula": "Pd5Al", "space_group": "Pnma", "share_of_atoms": 0.375, "formation_energy_eV_per_atom": -0.463, "structure_is_from": "the Materials Project"}, {"formula": "Pd", "share_of_atoms": 0.062}], "energy_above_that_mixture_meV_per_atom": 18}, "structure": {"cell": {"a": 5.583, "c": 7.737}, "sites": [["Pd", "1a", 0, 0, 0], ["Pd", "1c", 0.5, 0.5, 0], ["Pd", "2e", 0, 0.5, 0.5], ["Pd", "2f", 0, 0.5, 0], ["Pd", "8r", 0.2538, 0.2538, 0.2533], ["In", "1b", 0, 0, 0.5], ["Al", "1d", 0.5, 0.5, 0.5]], "relaxed_in": "r²SCAN", "before_relaxation": {"source": "a calculated one from the Alexandria database", "space_group": "P4/mmm", "cell": {"a": 5.688, "c": 7.69}, "sites": [["Pd", "1a", 0, 0, 0], ["Pd", "1c", 0.5, 0.5, 0], ["Pd", "2e", 0, 0.5, 0.5], ["Pd", "2f", 0, 0.5, 0], ["Pd", "8r", 0.2544, 0.2544, 0.2537], ["In", "1b", 0, 0, 0.5], ["Al", "1d", 0.5, 0.5, 0.5]]}}, "notes_on_the_results": {"notes": ["No lower state came from starting with parallel or opposed spins."]}, "run_times": {"relaxation_and_ground_state": ["The learned potential PET-MAD, first guess at the structure, which DFT may not use (16 atoms): 24 s on 4 vCPUs (Intel Xeon).", "r²SCAN single point, 2 runs (16 atoms): 12 s (36 k-points, spin-polarised) and 21 s (245 k-points, light settings) on 4 vCPUs.", "r²SCAN single point, 18 runs (16 atoms): from 7 s (245 k-points, spin-polarised, light settings) to 24 s (864 k-points) on 16 vCPUs, summing to 4.4 min.", "r²SCAN relaxation (16 atoms, 150 k-points, 4 steps): 7 s on 16 vCPUs (AMD EPYC).", "r²SCAN single point with band energies (16 atoms, 245 k-points, bands at 100 k-points): 13 s on 16 vCPUs (Intel Xeon).", "Together these used 80 vCPU-minutes."]}}